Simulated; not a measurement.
{"formula": "CaY4Te5", "space_group": "I4/m", "property": "electric field gradients and quadrupole couplings", "method": {"name": "r²SCAN+rVV10", "program": "dft", "known_error": "In our tests on 74 crystals, 83 quadrupole couplings of various elements lay typically 10% from the measured ones, and within 25% four times in five, though small ones can be far off."}, "notes": ["The gradients are for atoms at rest. Vzz is the tensor's principal value of largest size. A coupling is the size of eQVzz/h, for the isotope's tabulated quadrupole moment Q (Stone, IAEA, INDC(NDS)-0833, 2021). A site's number counts its element's sites in the structure's order.", "Spin–orbit coupling is left out, which can move the gradients at and beside Te. In our tests it moved some heavy elements' by next to nothing, and Bi's in Bi₂Se₃ by over half."], "caution": "Some of these results are doubtful; see the notes after them.", "structure": {"cell": {"a": 9.751, "c": 6.16}, "sites": [["Ca", "2a", 0, 0, 0], ["Y", "8h", 0.1998, 0.3982, 0], ["Te", "2b", 0, 0, 0.5], ["Te", "8h", 0.0991, 0.699, 0]], "relaxed_in": "r²SCAN+rVV10", "starting_structure": "a calculated one from the Alexandria database"}, "values": {"sites": {"Ca": {"Vzz_1e21_V_per_m2": -0.41, "asymmetry": 0.0, "Vzz_axis": "along c (towards a neighbouring Te)", "isotope": "43Ca", "quadrupole_coupling_size_MHz": 0.4, "highest_NQR_line_MHz": 0.086}, "Y": {"Vzz_1e21_V_per_m2": -0.45, "asymmetry": 0.02}, "Te1": {"Vzz_1e21_V_per_m2": -5.51, "asymmetry": 0.0}, "Te2": {"Vzz_1e21_V_per_m2": -1.82, "asymmetry": 0.48}}}, "ground_state": {"method": "r²SCAN+rVV10", "program": "dft", "energy_above_hull_meV_per_atom": 36, "magnetic_order": "none"}, "notes_on_the_results": {"notes": ["At Y, Te1 and Te2, a coarser mesh of k-points may change the gradient by up to a quarter, or by 0.04 × 10²¹ V/m² where it is small."]}, "run_times": {"this_property": ["r²SCAN+rVV10 single point with electric field gradients, 2 runs (10 atoms): 19 s (768 k-points) and 29 s (1,296 k-points) on 16 vCPUs (AMD EPYC)."]}}